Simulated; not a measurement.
{"formula": "NiF2", "space_group": "P4_2/mnm", "property": "relaxed structure and formation energy", "method": {"name": "r²SCAN+U (U = 2.4 eV on Ni)", "program": "dft", "known_error": "On oxides and halides with a U in our tests, it missed measured formation enthalpies by 0.03 eV per atom and volumes by 1% on average. Its competing phases and elements may have used any of our builds. Put on one zero, their energies agreed within 0.13 meV per atom in nine of ten, but about one magnetic run in fifty ended in another state."}, "notes": ["A learned potential took the relaxation's first steps, and DFT finished it. No distortion of lower symmetry was looked for, except any that an order of spins or orbitals brings, so the crystal may be unstable against one.", "The hull is built from a list of measured and predicted phases of these elements, in the same method. Most of those were relaxed by a learned potential and then loosely by DFT, which in a few left the potential's cell as it was.", "The energies of the metals with a U, and of O₂, F₂ and Cl₂, each have a shift that is fitted to measured formation enthalpies.", "In our tests on fluorides of Cr and Co, the method favoured the metal's higher valence by about 0.2 eV per metal atom, which bears on the energy above the hull.", "The formation energy is relative to Ni's fitted energy and F₂'s fitted energy.", "In our tests on five chlorides and bromides, the gap in r²SCAN with a U was up to 1.5 eV too narrow. We have tested no fluoride, whose gap may be several eV too narrow.", "r²SCAN+U can choose the wrong magnetic order, or give one to a crystal that really has none."], "caution": "Some of these results are doubtful; see the notes after them.", "structure": {"cell": {"a": 4.663, "c": 3.073}, "sites": [["Ni", "2a", 0, 0, 0], ["F", "4f", 0.303, 0.303, 0]], "relaxed_in": "r²SCAN+U (U = 2.4 eV on Ni)", "before_relaxation": {"source": "a measured one from the Crystallography Open Database", "space_group": "P4_2/mnm", "cell": {"a": 4.65, "c": 3.084}, "sites": [["Ni", "2a", 0, 0, 0], ["F", "4f", 0.3036, 0.3036, 0]]}}, "values": {"formation_energy_eV_per_atom": -2.309, "energy_above_hull_meV_per_atom": 0, "band_gap_eV": 4.77, "gap_is_direct": true, "least_direct_gap_eV": 4.77, "density_g_per_cm3": 4.81, "volume_Å3_per_atom": 11.13, "magnetic_order": "antiferromagnetic", "kind_of_order_is_decided_in_this_method": true, "net_moment_μB_per_formula_unit": 0.0, "dimensions_of_bonding": 3, "is_polar": false, "nearest_neighbours_Å": {"Ni–F": 2.0}, "neighbours": {"Ni": "6 F (2 at 2.00 and 4 at 2.01 Å) [NiF₆ octahedron, angles 80 to 100°]", "F": "3 Ni (1 at 2.00 and 2 at 2.01 Å)"}, "shortest_distances_of_other_pairs_Å": {"Ni–Ni": 3.07}, "lowest_mixture_of_other_formulas": [{"formula": "NiF3", "space_group": "R-3", "share_of_atoms": 0.889, "formation_energy_eV_per_atom": -1.849, "structure_is_from": "the Materials Project"}, {"formula": "Ni", "share_of_atoms": 0.111}], "energy_above_that_mixture_meV_per_atom": -665}, "measured": ["Measured at an unlisted temperature: a = 4.650 Å and c = 3.084 Å (Costa et al., Acta Crystallographica B, 1993; COD 2100985). The relaxed volume is 0.2% larger. In the measured cell, the relaxed fractional coordinates put every atom within 0.01 Å of its measured place.", "The measured enthalpy of formation is −2.269 eV per atom, at 298 K, by fluorine bomb calorimetry, taken here to be of the form with space group P4_2/mnm (quoted by Leonidov and O'Hare, Pure and Applied Chemistry, 1992).", "The measured magnetic order is antiferromagnetic, with canted moments, at low temperature (quoted by Hutchings et al., Physical Review B, 1970).", "The measured ordered moment of its Ni atoms is 1.99 μB, at a low temperature (quoted by Chatterji and Hansen, arXiv:1106.1349, 2011).", "The measured Néel temperature is 73 K, on a bulk sample (quoted by Van Haren et al., arXiv:2209.00155, 2022).", "The measured direction of the moments is in the basal plane (quoted by Antunes Corrêa and Výborný, arXiv:1805.11339, 2018).", "The measured bulk modulus is 119.7 GPa, at room temperature, from the elastic constants (assessed by Jones, thesis, 1976).", "The measured isotropic shear modulus is 45.2 GPa, at room temperature, from the elastic constants (assessed by Jones, thesis, 1976). In a magnet, the spins and their domains can soften a measured modulus.", "The measured Debye temperature is 459 K, from room-temperature elastic constants, on a single crystal (assessed by Jones, thesis, 1976).", "The measured heat capacity is 21.37 J/(K·mol of atoms), at 298.15 K (quoted by the CRC Handbook of Chemistry and Physics, 2000).", "The measured standard entropy is 24.53 J/(K·mol of atoms), at 298.15 K (quoted by the CRC Handbook of Chemistry and Physics, 2000).", "A measured enthalpy of formation is usually for about 298 K, and from the elements in their standard states. It includes zero-point motion and the heat that the compound and its elements take up from 0 K, which a calculated formation energy leaves out.", "A real order can be non-collinear, or repeat over a longer distance than any of the few arrangements that are calculated.", "An ordered moment that is measured by neutrons includes the orbital part, and in an antiferromagnet is lowered by zero-point fluctuations of the spins, while a calculated one is the spin within a sphere.", "Measured: band gap 9.0 eV.", "Measured: density 4.72 g/cm³ (pycnometry in benzene).", "Measured: density 4.7 g/cm³ (298 K).", "Measured: formation enthalpy -159.5 kcal/mol (298 K).", "Measured: formation enthalpy -157.5 kcal/mol (298 K).", "Measured: formation enthalpy -652 kJ/mol (rutile).", "Measured: volume 11.12 Å³/atom (diffraction).", "Measured: volume 11.11 Å³/atom (diffraction)."], "notes_on_the_results": {"notes": ["Through its 6 F, Ni shares edges with 2 Ni, and corners with 8 Ni (Ni–F–Ni 130°).", "Another structure of this formula, one from the Materials Project in space group Pnnm, is level with the crystal, and has nearly the same volume.", "The relaxed crystal is itself among the listed phases, one from the Materials Project, and the Materials Project or the COD lists a sample in its space group.", "The lowest calculated mixture of competing phases rests on the fitted energy of Ni, with which that metal's compounds are usually off by 0.1 eV for each of its atoms, and seldom by over 0.3. Alloys and other metal-rich compounds of Ni are left out in r²SCAN+U, and one of them might lower the mixture.", "Occupations of the d shells' natural orbitals, out of 1 for each spin, with U = 2.4 eV on Ni: Ni, majority 1.00 × 5 and minority 1.00 × 3, 0.10 × 2.", "The band gap is direct, at M. The valence bands are as high at Γ, to within 0.01 eV."]}, "run_times": {"relaxation_and_ground_state": ["r²SCAN+U single point, 12 runs: from 3 s (6 atoms, 128 k-points, spin-polarised, light settings) to 16 s (6 atoms, 512 k-points, spin-polarised) on 4 vCPUs, summing to 1.7 min.", "r²SCAN+U single point (24 atoms, 32 k-points, spin-polarised, light settings): 6 s on 16 vCPUs (AMD EPYC).", "r²SCAN+U relaxation, 2 runs (6 atoms, spin-polarised): 12 s (128 k-points, 4 steps) and 54 s (512 k-points, 5 steps) on 4 vCPUs.", "r²SCAN+U single point with band energies, 2 runs (6 atoms, 512 k-points, spin-polarised): 7 s (bands at 23 k-points) and 11 s (bands at 166 k-points) on 4 vCPUs.", "Together these used 14 vCPU-minutes."]}}